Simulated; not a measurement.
{"film": "amorphous In–Ga oxide (In:Ga = 1:1)", "defect": "two H in an oxygen vacancy", "method": "Plane-wave PAW DFT in VASP 6.6.1, with the potentials In_d, Ga_d_GW, Zn, O and H, at 450 eV, in a periodic amorphous cell of about 72 metal atoms, made self-consistent at the one k-point (¼, ¼, ¼). Each run begins with a rough one in PBEsol, which in a charged cell gives a BRMIX warning, as it starts from neutral atoms. Every run is a single point at a structure that r²SCAN relaxed in our DFT code, in a cell that a learned potential had quenched. A defect's structure is a minimum from a search about one site. It needn't be the lowest there, nor its charge the stable one. The cell has one defect for about 100 O, and a uniform background cancels any charge. Its O are matched to the perfect film's by the least movement, which also names any vacant site, and a distance from the defect is from the nearest of that site and its H. r²SCAN and LAK are meta-GGAs, and HSE06 is a screened hybrid. A quadrupole coupling, as NMR sees it, is C_Q = eQV_zz/h, where V_zz is the largest principal value in size of the electric field gradient at the nucleus, with the atoms at rest and no spin. η is that tensor's asymmetry, from 0 to 1, and near 1 the sign of C_Q means little. Q is 2.85783 for ²H, −25.58 for ¹⁷O, 772 for ¹¹⁵In, 107 for ⁷¹Ga and 122 for ⁶⁷Zn, in mb (Pyykkö, Mol. Phys. 116, 1328, 2018), the last good to 8%. The cores are frozen, so their polarisation is left out. The atoms described are any H, any hydroxyl's O, the nearest metal to any H on metal and, where electrons are trapped, the nearby metal or pair of metals whose spheres gain most s electrons in r²SCAN. Beside an H, those must also match the metals that hold the electrons in our DFT code. If that leaves no O or no metal, the most changed one is added, which is that within 4 Å whose 1s level the defect moves most, up or down. In, Ga and Zn count as bonded to O within 2.65, 2.35 and 2.5 Å, and to H within 2.45, 2.2 and 2.25, and H to O within 1.3.", "film's_making": "The film is modelled by 8 cubic, periodic and stoichiometric cells of 180 atoms, with no surface and no hydrogen of their own. A learned potential cooled each from a melt, at 10 K/ps from 1,900 to 700 K, at no pressure. r²SCAN relaxed the cells to zero pressure, though a cube keeps a shear stress of about 1 GPa, and aged them: it put a vacancy (neutral, and +2) or a proton at each O, or a hydride beside each metal atom, relaxed, undid that and relaxed again, and kept any form that was over 0.04 eV lower with no O–O or metal–metal bond. A wider search can still find lower ones. A sputtered or ALD film isn't made so, and its structure may differ.", "known_errors": "Against PySCF's r²SCAN with all electrons in 11 small molecules, the gradients at In, Ga and Zn were on average 10 to 12% too small with the usual potentials, and 2 to 4% with semicore ones, which free the next s and p shells. With either they were about 4% too small at O, and 3% too large at H. In four cells of amorphous InGaZnO₄, semicore potentials raised In's by 10%, Ga's by 9% and Zn's by 4%. No value here is corrected for that. In five defects' cells with the usual potentials, a cutoff of 600 eV or four k-points moved an element's in r²SCAN by under 1% on average. No larger cell was tried, and no second code has repeated a film.", "lab_check": "Against seven measured couplings of Zn, Ga and O in crystalline oxides and hydroxides, r²SCAN's median miss was 20%, which misses our bar of 15%, LAK's 20% and HSE06's 18%. r²SCAN's were 20 to 26% too small at three Ga, 43% at the one Zn, and up to 17% too large at three O. With semicore potentials, which we tried afterwards, its median miss was 18%. We found none at In or H, or in a film.", "series": "Quadrupole couplings: pairs of H in oxygen vacancies in amorphous In–Ga oxide (In:Ga = 1:1)", "cell": {"name": "cell 8, site 73", "atoms_with_no_defect": "In36 Ga36 O108", "side_Å": 13.16, "film's_density_g/cm³": 6.02}, "charge": "+2", "hydrogen_is": "one H on metal and a hydroxyl", "metals_about_the_vacant_site_in_the_perfect_film": "In2Ga", "atoms_within_4_Å_of_the_defect_or_described_below,_by_their_numbers_in_this_cell,_xyz_in_Å": "the vacant site: 0.10 0.07 -0.22; H 179: 0.00 0.00 0.00; H 180: 1.41 -2.59 -0.94; O 106: 1.52 -2.77 0.01; Ga 62: 0.39 -0.19 1.52; O 137: 1.81 -2.32 -2.97; In 12: -2.03 -0.34 -0.85; In 8: 3.34 -1.80 0.69; O 161: -0.84 -1.13 -2.43; O 116: -0.20 -4.79 -0.90; Ga 39: 3.26 -3.47 -2.74; O 86: 4.12 -2.34 -1.35; O 162: -2.57 0.59 0.89; In 33: 1.71 -5.23 -0.08; O 166: 2.26 -0.16 1.78; O 154: 2.76 -5.02 -1.83; O 170: -0.50 0.87 2.74; O 95: 2.64 0.23 -1.64; In 16: 1.21 -0.34 -2.91; In 5: -0.41 -3.33 1.32; O 89: -1.75 -2.45 -0.07; O 99: 0.16 -1.72 2.48; In 30: -1.32 -3.38 -2.01; O 96: -1.89 1.67 -2.14; O 176: -0.12 3.30 0.60; O 121: 2.52 2.46 0.30; In 2: -1.55 2.49 1.98; O 177: 0.79 -4.95 1.77; Ga 42: 1.05 -2.89 -4.58; Ga 64: 2.72 1.61 1.95; O 167: 2.92 -2.92 2.45; In 35: -1.27 3.45 -1.11; Ga 46: 3.25 1.86 -1.27; O 158: -0.75 -3.30 -4.11; O 163: 2.17 -4.52 -4.33", "nuclei": [{"nucleus": "²H of atom 179", "is": "an H on metal", "neighbours_(and_how_many_O_each_metal_has)": "Ga at 1.58 Å (3 O), In at 2.22 Å (5 O); nearest O at 2.78 and 2.81 Å", "C_Q_MHz": {"r²SCAN": 0.075, "LAK": 0.079, "HSE06": 0.077}, "η": {"r²SCAN": 0.15, "LAK": 0.15, "HSE06": 0.15}}, {"nucleus": "²H of atom 180", "is": "a hydroxyl's H", "neighbours_(and_how_many_O_each_metal_has)": "nearest O at 0.972 and 2.08 Å; its O has In at 2.17 Å (6 O), In at 2.40 Å (5 O), In at 2.47 Å (6 O)", "C_Q_MHz": {"r²SCAN": 0.277, "LAK": 0.277, "HSE06": 0.278}, "η": {"r²SCAN": 0.03, "LAK": 0.03, "HSE06": 0.03}}, {"nucleus": "¹⁷O of atom 106", "is": "a hydroxyl's O", "neighbours_(and_how_many_O_each_metal_has)": "In at 2.17 Å (6 O), In at 2.40 Å (5 O), In at 2.47 Å (6 O); H at 0.972 Å", "from_the_defect_Å": 0.97, "in_the_perfect_film": "In at 2.15 Å (6 O), In at 2.15 Å (5 O), In at 2.29 Å (5 O)", "moved_from_there_Å": 0.22, "in_the_perfect_film_in_r²SCAN": {"C_Q_MHz": 3.56, "η": 0.45}, "C_Q_MHz": {"r²SCAN": -5.9, "LAK": -6.2, "HSE06": -5.89}, "η": {"r²SCAN": 0.6, "LAK": 0.52, "HSE06": 0.65}}, {"nucleus": "⁷¹Ga of atom 62", "is": "the nearest metal to an H on metal", "neighbours": "O at 1.82, 1.84 and 1.89 Å; H at 1.58 Å; nearest metal Ga at 2.98 Å", "from_the_defect_Å": 1.58, "in_the_perfect_film": "O at 1.83, 1.83, 1.84 and 1.89 Å; nearest metal Ga at 2.93 Å", "moved_from_there_Å": 0.08, "in_the_perfect_film_in_r²SCAN": {"C_Q_MHz": -16.0, "η": 0.91}, "C_Q_MHz": {"r²SCAN": -17.9, "LAK": -17.7, "HSE06": -18.3}, "η": {"r²SCAN": 0.78, "LAK": 0.79, "HSE06": 0.78}}], "other_atoms_within_4_Å": {"columns": "the atom (and its neighbours), its distance from the defect in Å, C_Q in MHz in the perfect film in r²SCAN, the same here in r²SCAN, LAK and HSE06, and η here in r²SCAN", "rows": ["O 137 (InGa2) 2.08 5.30 3.41 -3.11 3.67 0.98", "In 12 (5 O and 1 H, was 6 O) 2.22 283 -297 -295 -314 0.72", "In 8 (6 O) 2.64 -205 -212 -209 -224 0.66", "O 161 (In3Ga) 2.69 -2.30 2.67 2.54 2.79 0.29", "O 116 (In2Ga) 2.72 3.80 3.60 3.26 3.87 0.73", "Ga 39 (5 O) 2.72 -19.8 -22.5 -22.7 -23.3 0.89", "O 86 (In2Ga2) 2.75 -2.44 -3.06 -2.93 -3.09 0.75", "O 162 (In2Ga) 2.78 5.55 6.01 5.60 6.26 0.42", "In 33 (6 O, was 5 O) 2.79 374 318 318 332 0.47", "O 166 (InGa2) 2.88 4.05 4.03 3.75 4.21 0.28", "O 154 (In2Ga) 2.91 4.81 5.01 4.66 5.24 0.26", "O 170 (InGa2) 2.91 6.01 6.20 5.81 6.40 0.23", "O 95 (InGa, was InGa2) 2.92 5.82 -5.36 -4.91 -5.66 0.85", "In 16 (5 O) 2.95 -260 383 376 403 0.38", "In 5 (5 O) 3.00 -159 -190 -190 -199 0.60", "O 89 (In4) 3.01 -1.62 -2.06 -1.94 -2.18 0.17", "O 99 (In2Ga) 3.02 4.15 4.46 4.17 4.63 0.34", "In 30 (6 O) 3.03 189 166 163 176 0.44", "O 96 (In3Ga) 3.20 1.46 1.39 -1.38 1.49 0.96", "O 176 (In3) 3.33 6.02 5.76 5.33 6.03 0.44", "O 121 (InGa2) 3.44 5.22 4.92 4.64 5.06 0.39", "In 2 (6 O) 3.54 179 174 174 183 0.51", "O 177 (In2Ga) 3.65 4.89 5.09 4.74 5.28 0.69", "Ga 42 (5 O) 3.67 15.6 -13.8 -14.0 -14.4 0.55", "Ga 64 (4 O) 3.71 17.4 18.1 17.9 18.8 0.93", "O 167 (In2Ga) 3.73 4.54 4.81 4.49 5.03 0.41", "In 35 (5 O) 3.75 -151 140 138 148 0.80", "Ga 46 (4 O) 3.77 -18.9 -20.9 -20.8 -21.9 0.84", "O 158 (In2Ga2) 3.90 3.17 -2.71 -2.62 -2.81 0.64", "O 163 (InGa3) 3.97 1.61 1.90 1.79 2.02 0.62"]}, "run_times": ["r²SCAN ground state, with core levels and field gradients, in VASP, 2 runs (180 to 181 atoms): 702 to 772 s each on 16 vCPUs (AMD EPYC, Intel Xeon).", "LAK ground state, with core levels and field gradients, in VASP (181 atoms): 1,242 s on 16 vCPUs (AMD EPYC).", "HSE06 ground state, with core levels and field gradients, in VASP (181 atoms): 3,712 s on 16 vCPUs (AMD EPYC)."]}